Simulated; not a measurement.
{"formula": "CaPtAs", "space_group": "I4_1md", "property": "Bader charges", "method": {"name": "r²SCAN, with Bader's analysis of the density", "program": "our DFT code", "known_error": "In our tests on over 100 crystals, our DFT code's and VASP's mean charges of an element differed by 0.01 e in the median, and by about 0.3 e at most, in perchlorates, where our DFT code's match a calculation with all the electrons."}, "notes": ["A Bader charge is not an oxidation state: in a salt it's usually smaller, and in an alloy it also counts how the atoms share the space.", "Our own script averages the atoms' charges, and gives any maximum of the density on a bond between two like atoms of a non-metal or metalloid to those atoms.", "Electrons between the atoms, as in an electride, count as an atom's unless the density has a maximum there.", "The values leave out spin–orbit coupling.", "The remaining notes are on the crystal's structure and ground state.", "A crystal with this formula and space group has been made, but this one began from another, predicted structure, and needn't have the same arrangement of atoms."], "values": {"mean_charges_e": {"Ca": 1.47, "Pt": -0.99, "As": -0.48}, "mean_basin_volumes_Å3": {"Ca": 13.5, "Pt": 27.0, "As": 23.3}}, "structure": {"cell": {"a": 4.138, "c": 14.906}, "sites": [["Ca", "4a", 0, 0, 0], ["Pt", "4a", 0, 0, 0.4174], ["As", "4a", 0, 0, 0.5805]], "relaxed_in": "r²SCAN", "starting_structure": "a calculated one from the Alexandria database"}, "ground_state": {"method": "r²SCAN", "program": "our DFT code", "energy_above_hull_meV_per_atom": 0, "magnetic_order": "none"}, "run_times": {"this_property": ["Our DFT code, r²SCAN single point with Bader charges (6 atoms, 800 k-points): 28 s on 4 vCPUs (AMD EPYC)."]}}